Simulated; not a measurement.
{"formula": "Y2Pa2Se7", "space_group": "Imm2", "property": "electric field gradients and quadrupole couplings", "method": {"name": "r²SCAN", "program": "dft", "known_error": "In our tests on 74 crystals, none a known magnet or with a U, 83 quadrupole couplings lay typically 10% from the measured ones, but small ones can be far off, and in four salts with nearly degenerate d orbitals Fe's Mössbauer splittings were mostly 1.6 to 3 times too large."}, "notes": ["The gradients are for atoms at rest. Vzz is the tensor's principal value of largest size. A site's number counts its element's sites in the structure's order.", "Spin–orbit coupling is left out, which can move the gradients at and beside Pa. In our tests it moved some heavy elements' by next to nothing, and Bi's in Bi₂Se₃ by over half.", "The gradients are those of the magnetic state, whose order, uneven filling of the orbitals or slight distortion can give a site a gradient or an asymmetry that the structure's symmetry forbids. Where it makes a site's atoms differ, the largest is given.", "The remaining notes are on the crystal's structure and ground state.", "Few compounds of Pa have been made, so a missing competing phase is likelier than usual.", "A partly filled 5f shell has several states in r²SCAN, and a calculation can end in one that is up to 0.1 eV per atom above the lowest, with another gap and another ranking of the magnetic orders.", "r²SCAN puts the filled 5f levels of protactinium too high and the empty ones too low, so the real gap may be much wider than r²SCAN's.", "The ground state's band edges weren't searched for again with spin–orbit coupling, so its gap with that may be too wide. The ground state's two gaps alone don't show whether spin–orbit coupling has inverted the bands.", "r²SCAN can choose the wrong magnetic order, or give one to a crystal that really has none."], "caution": "Some of these results are doubtful; see the notes after them.", "values": {"sites": {"Y1": {"Vzz_1e21_V_per_m2": 3.69, "asymmetry": 0.02}, "Y2": {"Vzz_1e21_V_per_m2": -2.7, "asymmetry": 0.41}, "Pa": {"Vzz_1e21_V_per_m2": null}, "Se1": {"Vzz_1e21_V_per_m2": -7.12, "asymmetry": 0.6, "Vzz_axis": "along a"}, "Se2": {"Vzz_1e21_V_per_m2": -6.17, "asymmetry": 0.81, "Vzz_axis": "at 23° to its shortest bond (to Y)"}, "Se3": {"Vzz_1e21_V_per_m2": 3.8, "asymmetry": 0.51, "Vzz_axis": "at 65° to its shortest bond (to Y)"}, "Se4": {"Vzz_1e21_V_per_m2": -5.26, "asymmetry": 0.04, "Vzz_axis": "at 78° to its shortest bond (to Y)"}}}, "structure": {"cell": {"a": 4.052, "b": 14.731, "c": 9.052}, "sites": [["Y", "2a", 0, 0, 0], ["Y", "2b", 0, 0.5, 0.0371], ["Pa", "4d", 0, 0.2394, 0.2352], ["Se", "2a", 0, 0, 0.3129], ["Se", "4d", 0, 0.1107, 0.7221], ["Se", "4d", 0, 0.317, 0.937], ["Se", "4d", 0, 0.3597, 0.5432]], "relaxed_in": "r²SCAN", "starting_structure": "a calculated one from the Alexandria database"}, "ground_state": {"method": "r²SCAN", "program": "dft", "energy_above_hull_meV_per_atom": 37, "magnetic_order": "antiferromagnetic"}, "notes_on_the_results": {"notes": ["In 10²¹ V/m², Vzz comes out as +28.0 (asymmetry 0.68) at Pa. That isn't given as a value, since the f shell may be partly filled, and this calculation can't be relied on for which of its orbitals are filled.", "By Löwdin's projections, Se1's p orbital along the axis of Vzz holds 1.60 electrons, and the two across it 1.54 each on average; Se2's p orbital along the axis of Vzz holds 1.59 electrons, and the two across it 1.51 each on average; Se4's p orbital along the axis of Vzz holds 1.56 electrons, and the two across it 1.51 each on average. These counts move charge from anions to cations, so they compare only between sites with like neighbours, and to about 0.03 electron. In our tests an imbalance of under 0.2 electron followed the gradient poorly.", "Where the asymmetry is near 1, Vzz's sign and axis say little.", "The remaining notes are on the crystal's structure and ground state.", "The ground state's moments on protactinium are the spins alone, without the orbital moments that spin–orbit coupling brings. The real moments on protactinium, and their order, may be quite different, or they may vanish."]}, "run_times": {"this_property": ["r²SCAN single point with electric field gradients (22 atoms, 200 k-points, spin-polarised): 5.5 min on 16 vCPUs (Intel Xeon).", "r²SCAN single point (22 atoms, 200 k-points, spin-polarised): 7.4 min on 16 vCPUs (Intel Xeon).", "Together these used 3.4 vCPU-hours."]}}